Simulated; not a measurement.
{"formula": "Ti2MnCo", "space_group": "Fm-3m", "property": "relaxed structure and formation energy", "method": {"name": "r²SCAN", "program": "dft", "known_error": "On magnetic metals in our tests, it missed measured formation enthalpies by 0.08 eV per atom and volumes by 2% on average. Its competing phases and elements may have used any of our builds. Put on one zero, their energies agreed within 0.13 meV per atom in nine of ten, but about one magnetic run in fifty ended in another state."}, "notes": ["A learned potential took the relaxation's first steps, and DFT finished it. No distortion of lower symmetry was looked for, except any that an order of spins or orbitals brings, so the crystal may be unstable against one.", "The hull is built from a list of measured and predicted phases of these elements, in the same method. Most of those were relaxed by a learned potential and then loosely by DFT, which in a few left the potential's cell as it was.", "In our tests the cohesive energies of 22 transition metals missed by 0.4 eV per atom on average, and a compound carries its elements' errors in proportion.", "The states at the Fermi level are averaged over about 0.1 eV.", "The formation energy is relative to ω-Ti (lower in r²SCAN than its usual form), antiferromagnetic δ-Mn (lower in r²SCAN than its usual form) and ferromagnetic fcc Co (lower in r²SCAN than its usual form).", "The relaxed crystal is itself among the listed phases, one from the Materials Project.", "r²SCAN puts the magnetic metals Cr, Fe and Co too low in energy beside many of their compounds, so one that has been made can seem unstable, most of all where that element is among its competing phases. In our tests, the formation energies of CoSb, Co₂P, Zr₂Co, HfCo₂, FeGe, FeSi and Cr₃Si lay about 0.1 to 0.2 eV per atom above measured ones, but those of Pt's alloys with Cr or Fe (CrPt₃, FePt, FePt₃ and Fe₃Pt) lay about as far below.", "r²SCAN can give a metal moments that are too large, or that the real one lacks, and can choose the wrong order."], "caution": "Some of these results are doubtful; see the notes after them.", "values": {"formation_energy_eV_per_atom": -0.272, "energy_above_hull_meV_per_atom": 19, "cohesive_energy_eV_per_atom": 4.6, "band_gap_eV": 0.0, "states_at_fermi_level_per_eV_per_atom": 0.28, "unenhanced_sommerfeld_coefficient_mJ_per_K2_per_mol_of_atoms": 0.67, "density_g_per_cm3": 6.75, "volume_Å3_per_atom": 12.89, "magnetic_order": "antiferromagnetic", "kind_of_order_is_decided_in_this_method": true, "net_moment_μB_per_formula_unit": 0.0, "dimensions_of_bonding": 3, "is_polar": false, "nearest_neighbours_Å": {"Ti–Co": 2.56, "Ti–Mn": 2.56}, "neighbours": {"Ti": "4 Mn at 2.56 Å, 4 Co at 2.56 Å and 6 Ti at 2.95 Å", "Mn": "8 Ti at 2.56 Å and 6 Co at 2.95 Å", "Co": "8 Ti at 2.56 Å and 6 Mn at 2.95 Å"}, "lowest_mixture_of_other_formulas": [{"formula": "Ti3MnCo2", "space_group": "P4/mmm", "share_of_atoms": 0.75, "formation_energy_eV_per_atom": -0.328, "structure_is_from": "OQMD"}, {"formula": "TiMn", "space_group": "Pm-3m", "share_of_atoms": 0.25, "formation_energy_eV_per_atom": -0.124, "structure_is_by_analogy": true}], "energy_above_that_mixture_meV_per_atom": 5}, "structure": {"cell": {"a": 5.908}, "sites": [["Ti", "8c", 0.25, 0.25, 0.25], ["Mn", "4a", 0, 0, 0], ["Co", "4b", 0.5, 0.5, 0.5]], "relaxed_in": "r²SCAN", "before_relaxation": {"source": "a calculated one from the Open Quantum Materials Database", "space_group": "Fm-3m", "cell": {"a": 5.909}, "sites": [["Ti", "8c", 0.25, 0.25, 0.25], ["Mn", "4a", 0, 0, 0], ["Co", "4b", 0.5, 0.5, 0.5]]}}, "notes_on_the_results": {"notes": ["The crystal lies 19 meV per atom above another structure of this formula, one from OQMD in space group P4/mmm. That structure has a formation energy of −0.291 eV per atom and 13.0 Å³ per atom, and is listed with 4 atoms in its primitive cell. On its own mesh of k-points, that structure's gap is zero in r²SCAN.", "Its electrons could fill whole bands, but these overlap the next by at least 0.83 eV."]}, "run_times": {"relaxation_and_ground_state": ["The learned potential PET-OMat, first guess at the structure, which DFT may not use (4 atoms): 8 s on 4 vCPUs (Intel Xeon).", "r²SCAN single point, 9 runs: from 4 s (4 atoms, 1,024 k-points, light settings) to 32 s (8 atoms, 512 k-points, spin-polarised, light settings) on 4 vCPUs (AMD EPYC), summing to 2.4 min.", "r²SCAN single point, 2 runs (spin-polarised): 15 s (16 atoms, 256 k-points, light settings) and 16 s (8 atoms, 2,048 k-points) on 16 vCPUs (AMD EPYC).", "r²SCAN relaxation (4 atoms, 9×9×9 k-mesh, spin-polarised, 5 steps): 9 s on 4 vCPUs (AMD EPYC).", "r²SCAN relaxation, 3 runs (spin-polarised): from 9 s (4 atoms, 16×16×16 k-mesh, 4 steps) to 12 s (8 atoms, 288 k-points, 6 steps) on 16 vCPUs (AMD EPYC), summing to 33 s.", "r²SCAN single point, 3 runs (spin-polarised, light settings): from 8 s (4 atoms, 9×9×9 k-mesh) to 33 s (8 atoms, 512 k-points) on 4 vCPUs (AMD EPYC), summing to 53 s.", "r²SCAN single point with band energies (8 atoms, 2,048 k-points, bands at 207 k-points, spin-polarised): 23 s on 16 vCPUs (AMD EPYC).", "Together these used 37 vCPU-minutes."]}}